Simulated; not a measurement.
{"formula": "CuAlGeS4", "space_group": "I-4", "property": "point defect", "of": {"defect": "Al on Ge's site"}, "method": {"name": "DD-RSH-CAM supercell at one k-point, with the atoms held where r²SCAN left them after a search in PBEsol, and corrected for its size", "program": "VASP 6.6.1, with our DFT code for the band gap and the permittivities, and pydefect 0.10.1 for the correction"}, "notes": ["Charges from +1 to −1 were calculated, in a supercell of 56 atoms whose images lie 10.7 Å apart. There, at one mean-value k-point, away from Γ, VASP relaxed ten defect structures with PBEsol, and then, with r²SCAN, the best at each charge that the defect held. A relaxation stops, often at its first step in the second functional, once it is predicted to gain under 4 meV more in the first or 8 meV in the second, and that gain is counted. One that runs out of steps may have up to 50 meV left. The size correction (after Kumagai and Oba) uses a static permittivity of 7.8 to 9.2 by axis.", "Only the nearest neighbours are listed, so longer bonds may be left out.", "The remaining notes are on the crystal's structure and ground state.", "r²SCAN puts Cu's and Ag's filled d levels too high, so such a compound's gap is typically 0.6 to 1.1 eV too narrow, and can close."], "structure": {"cell": {"a": 5.338, "c": 10.031}, "sites": [["Cu", "2a", 0, 0, 0], ["Al", "2b", 0, 0, 0.5], ["Ge", "2c", 0, 0.5, 0.25], ["S", "8g", 0.2452, 0.2498, 0.3719]], "relaxed_in": "r²SCAN", "starting_structure": "a calculated one, made by putting other elements into a structure from the Materials Project or the Crystallography Open Database and relaxing it with the learned potential PET-OMat"}, "values": {"host_band_gap_eV": 3.67, "stable_charges": [0, -1], "further_charges_may_be_stable": true, "transition_levels": [{"charges": "0/-1", "above_valence_band_eV": 1.66, "below_conduction_band_eV": 2.01}]}, "ground_state": {"method": "r²SCAN", "program": "our DFT code", "energy_above_hull_meV_per_atom": 0, "magnetic_order": "none"}, "notes_on_the_results": {"notes": ["VASP then ran DD-RSH-CAM on four of the defect's structures and on the perfect cell, with the atoms held. Those are the states that were stable in r²SCAN or might become so, and the hybrid hasn't tested any other charge. The valence-band top is the perfect cell's highest level, moved by r²SCAN's step from its k-point to the true top, and the gap of 3.7 eV is DD-RSH-CAM's by our DFT code. DD-RSH-CAM's share of exact exchange falls from 100% at short range to 16% at long range, which is the inverse of the crystal's electronic permittivity, and is half way between at 0.4 Å. In our tests DD-RSH-CAM gives Cu₂O its measured gap, but makes those of CuCl, CuBr and CuI 0.5 to 0.8 eV too wide.", "As the Fermi level rises through the gap, the defect's charge goes from 0 to −1. (0/−1) lies 1.66 eV above the valence-band top and 2.01 eV below the conduction-band bottom. No positive state was found to be stable in the gap (but no starting structure put a second hole into the first one's distortion).", "Counting from the valence-band top, the study from r²SCAN's energies, in HSE06's gap of 3.0 eV, has (0/−1) at 0.65 eV. That puts (0/−1) 2.33 eV below HSE06's conduction-band bottom. That study's energy at a charge of 0 isn't plain r²SCAN's, whose self-interaction tends to spread a carrier. The trapped hole's energy is taken from its orbital, as calculated in the same structure without that carrier.", "At a charge of −1, it has 4 S at 2.24 Å, where Ge had 4 S at 2.23 Å. At a charge of 0, with one unpaired electron and 90% of the atoms' spin on one Cu, it has 4 S at 2.24 to 2.29 Å, where Ge had 4 S at 2.23 Å.", "With self-interaction taken out, the study in r²SCAN traps a hole 0.65 eV from the valence-band top, at a charge of 0. Methods can differ by half an eV or more on such a carrier, even on one structure."], "on_the_method": {"known_error": "This sort of defect wasn't checked systematically, but donors' levels deeper than 0.1 eV were 0.4 eV from measured ones on average, and anion vacancies' 0.2 eV."}}, "run_times": {"this_property": ["Our DFT code, r²SCAN DFPT permittivity and Born charges with their ground state (7 atoms, 5×5×5 k-mesh, further k-points of its own for the field's response): 15 s on 16 vCPUs (AMD EPYC).", "Our DFT code, RPA@r²SCAN dielectric matrix at one q-point with its ground state (7 atoms, 4 k-points, 1,283 empty bands, 150 eV screening cutoff): 11 s on 16 vCPUs (AMD EPYC).", "Our DFT code, DD-RSH-CAM single point (7 atoms, 75 k-points): 20 s on 16 vCPUs (Intel Xeon).", "Our DFT code, DD-RSH-CAM's screened stand-in single point with band energies (7 atoms, 75 k-points, bands at 5 k-points): 95 s on 16 vCPUs (Intel Xeon).", "Our DFT code, r²SCAN single point (7 atoms, 75 k-points): 5 s on 4 vCPUs (AMD EPYC).", "Our DFT code, HSE06 single point with band energies (7 atoms, 75 k-points, bands at 5 k-points): 46 s on 16 vCPUs (AMD EPYC).", "Our DFT code, r²SCAN single point with band energies (7 atoms, 128 k-points, bands at 4 k-points): 8 s on 4 vCPUs (Intel Xeon).", "Our DFT code, r²SCAN DFPT Γ-point phonons, permittivity and Born charges with their ground state (7 atoms, 5×5×5 k-mesh, further k-points of its own for the field's response): 20 s on 16 vCPUs (AMD EPYC).", "pydefect, finite-size charge corrections, 15 runs: 2 to 3 s each on 4 vCPUs (AMD EPYC), summing to 36 s.", "Its runs, timed or not, include those on the perfect crystal, and the semilocal search for the defect's structures."]}}